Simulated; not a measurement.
{"formula": "C6H8Cl2N4O8", "space_group": "P2_1/c", "property": "refractive index and optical absorption", "method": {"name": "r²SCAN+rVV10 by independent particles, moved to HSE06's gap, without excitons, local fields, phonons or spin–orbit coupling", "program": "dft", "known_error": "In our tests on three crystals of molecules or rare-gas atoms the refractive index was 6 to 9% too high, partly because their relaxed cells are denser than the measured ones."}, "notes": ["Local fields, which are strong in a molecule or a molecular ion, would lower the index most along its bonds, and can halve the birefringence, though they hardly changed a carbonate's.", "The onsets rest on HSE06's gap, which is too narrow in such crystals, and leave out excitons, which lower a real edge and so take back much of that error, or reverse it. In our two tests, that gap lay 0.3 and 0.4 eV above the measured edge of absorption.", "Coordinates of k are in the reciprocal axes of the conventional cell.", "The remaining notes are on the crystal's structure and ground state.", "In a crystal of molecules, the gap in r²SCAN+rVV10 was typically 35 to 45% narrower than by G₀W₀ in our tests."], "caution": "Some of these results are doubtful; see the notes after them.", "values": {"refractive_index_at_long_wavelengths": 1.71, "electronic_permittivity": 2.91, "refractive_index_at_589_nm": 1.73, "refractive_index_at_589_nm_by_polarisation": {"at 48° from a": 1.56, "along b": 1.79, "at 23° from c": 1.84}, "birefringence_at_long_wavelengths": 0.252, "birefringence_at_589_nm": 0.275, "abbe_number": 38, "onset_of_direct_absorption_at_1_per_μm_eV": 5.53, "onset_above_band_gap_eV": 0.45, "onset_of_direct_absorption_at_10_per_μm_eV": 5.56, "direct_absorption_at_589_nm_per_μm": 0, "efficiency_of_an_ideal_solar_cell_0.5_μm_thick_by_direct_absorption_percent": 0.0}, "structure": {"cell": {"a": 4.94, "b": 13.778, "c": 8.863, "beta": 114.74}, "sites": [["C", "4e", 0.0605, 0.018, 0.4437], ["C", "4e", 0.1146, 0.1148, 0.4173], ["C", "4e", 0.1516, 0.5364, 0.84], ["H", "4e", 0.0787, 0.1814, 0.4702], ["H", "4e", 0.1507, 0.6135, 0.8185], ["H", "4e", 0.2841, 0.1736, 0.2516], ["H", "4e", 0.3085, 0.01, 0.1631], ["O", "4e", 0.2564, 0.7416, 0.4423], ["O", "4e", 0.2918, 0.5736, 0.5009], ["O", "4e", 0.3014, 0.1561, 0.015], ["O", "4e", 0.4262, 0.1854, 0.7887], ["N", "4e", 0.2323, 0.1157, 0.3068], ["N", "4e", 0.2561, 0.025, 0.2611], ["Cl", "4e", 0.4543, 0.6645, 0.5345]], "relaxed_in": "r²SCAN+rVV10", "starting_structure": "a measured one from the Crystallography Open Database"}, "ground_state": {"method": "r²SCAN+rVV10", "program": "dft", "energy_above_hull_meV_per_atom": 771, "magnetic_order": "none"}, "notes_on_the_results": {"notes": ["Every transition is moved up by 0.89 eV, which makes the least direct gap 5.22 eV, as in HSE06. The band gap in HSE06 is 5.08 eV, and without phonons nothing is absorbed between the two.", "The transition across r²SCAN+rVV10's least direct gap, at the zone-boundary point k = (0.5, 0, 0), is forbidden or nearly so: its Kane energy 2|p|²/m is under 0.01 eV. The first transition at that point whose mean Kane energy is 1 eV or more lies 0.40 eV higher.", "Direct absorption that is under 1 per μm, but can still matter in a thick piece, begins at the least direct gap of 5.22 eV.", "Some polarisation reaches 1 per μm at 5.26 eV, but from 5.33 to 5.52 eV none does, and only at 5.65 eV do they all.", "Up to 12 eV, the mean ε₂, smoothed, has peaks of 3.6 at 5.7 eV, 2.2 at 6.8 eV, 2.1 at 7.7 eV and 2.9 at 9.5 eV.", "A weaker band lies below the main absorption, and the onset at 1 per μm may be either's.", "The remaining notes are on the crystal's structure and ground state.", "Its volume ends 6% smaller than in the measured structure from which it began. The calculation leaves out thermal and zero-point expansion."]}, "run_times": {"this_property": ["HSE06 single point with band energies (56 atoms, 12 k-points, bands at 1 k-point): 4.6 min on 16 vCPUs (Intel Xeon).", "r²SCAN+rVV10 single point with independent-particle optics, 2 runs (56 atoms, 30 k-points): 28 s (1 k-point for the optics, 84 empty bands) and 9.3 min (134 empty bands) on 16 vCPUs.", "Together these used 3.8 vCPU-hours."]}}